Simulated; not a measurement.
{"property": "binding of a point defect to a dislocation", "host": "GaN", "host_structure": "wurtzite", "dislocation": "threading edge (a-type) dislocation", "burgers_vector": "1/3⟨11-20⟩, 3.18 Å long", "line": "[0001]", "glide_plane": "{1-100}", "form": "5/7 ring (rings as seen along the line)", "defect": "interstitial Ni", "series": ["Interstitials at the threading edge (a-type) dislocation (5/7 ring) in GaN, by defect", "Interstitial Ni at the dislocations of GaN, by dislocation"], "definition": "The defect's energy in the perfect crystal less that at its best place found at the core, each over the same cell without it, so that a positive value means attraction. The defect is defined by the atoms added and removed, and may take any shape. The main value has the Fermi level 51% of the way up each method's own gap, which is about as near to the middle as the clean cores stay neutral in HSE06, and on each side the charge that HSE06 makes stable there, among those found. The cores' own bands keep their filling.", "cell": "A periodic cell of 680 atoms, 10.4 Å long along the line, has two straight dislocations of opposite sign. Each lies 17 Å from the nearest other, and the cell was strained to cancel its mean stress, except along the line. One dislocation takes the defect.", "method": "Plane-wave PAW DFT in our DFT code, at 0 K, with no vibrations or spin–orbit coupling. Every run has a cutoff of 330 eV (the middle of its fade, and below the program's default for many elements) and Gaussian smearing of 0.01 eV. r²SCAN relaxed the structures, at its own lattice. The values in HSE06 and a dielectric-dependent r²SCAN hybrid (18.4% exact exchange, which is 1/ε∞ in r²SCAN) are single points on those. Each supercell's energy follows our DFT code's search for lower electronic states, magnetic ones included. The reference is a perfect supercell of 672 atoms with the same length along the line. Forces are under 0.02 eV/Å, at the k-point (¼, ¼, ¼). Charged cells have Kumagai and Oba's correction, with r²SCAN's static permittivity (a mean of 9.9), and the two cells are aligned by the potential at the atoms farthest from the cores. A charge counts only where our own test finds its carriers bound to the defect, and not spread through the cell or along a core. A carrier that only a hybrid's own relaxation would trap is missed.", "search": "At the core the learned potential PET-OMat made 96 relaxations, from unlike hollows and other places and from random leaps. At each charge of the main search another learned potential relaxed 76 starts. In 200 more in all, the interstitial had changed places with a near atom. DFT relaxed 14 structures: the lowest of those, and at other charges its own lowest and some with a bond opened. The perfect crystal was searched likewise, with 7 in DFT.", "known_errors": "This kind of calculation missed its small check against measurements. In Si, r²SCAN binds neutral O 44% and neutral B 90% more strongly than measured, and neutral Au 53% more weakly, though measurements average over sites. A weaker check of sites, mostly against images of nitride alloys, passed with 9 of 10: in eight cases in GaN, AlN and diamond (four from one experiment) r²SCAN puts the solute on the observed side of the core, as its size alone would, and in GaN it picks the dislocation that gathers more Al, but not the one that gathers more Mg. Binding energies in other hosts, and the charge levels, are unchecked. In 15 repeats, a cell with 1.8 times the atoms changed r²SCAN's binding by 0.025 eV (3%) on average, and by up to 0.08 eV (20%) for a charged dopant in GaAs. In 5, a longer line changed it by 0.016 eV (1%) on average. In 29 random cases, two searches from different seeds, one twice as wide and neither with exchanges of atoms, gave main values within 0.05 eV in 25. For a vacancy and an interstitial in SiC they differed by 0.6 and 0.7 eV (19 and 66%). In 6 cases the energy at some charge differed by over 0.1 eV, so the other charges and the levels are less sure. On 67 bindings in 14 semiconductors, r²SCAN in VASP differed by 0.024 eV (2%) on average, and at most by 0.18 eV (43%), for Cu in InP. That leaves out five in which VASP ended in another spin state, and those in which it gave no value. In 58 tests of r²SCAN, PBEsol and RPBE on small cells, these settings gave forces within 0.5% of those at 600 eV with the default cores.", "doubts": ["Some of these results are doubtful; see the notes after them."], "charge": {"at_the_core": 0, "in_the_perfect_crystal": 1}, "binding_energy_eV": {"r²SCAN": 4.2, "HSE06": 3.85, "dielectric-dependent r²SCAN hybrid": 4.22}, "agreement": "All find attraction. They span 0.37 eV, or 9% of their mean size.", "second_code": {"about": "r²SCAN single points on the same structures and k-points, in VASP at 520 eV with its own PAW files and from the same starting moments, with the charge +1 on both sides.", "binding_eV": {"VASP": 4.1, "our DFT code": 4.14}}, "by_charge": {"+2": {"r²SCAN at the core": "2 N at 1.82 Å, 0.0 μB, but not stable while the clean core is neutral, so the core itself may hold these carriers", "r²SCAN in the perfect crystal": "6 N + 3 Ga at 2.08–2.34 Å, 2.0 μB"}, "+1": {"r²SCAN at the core": "2 N at 1.81–1.82 Å, 1.0 μB", "r²SCAN in the perfect crystal": "3 N + 2 Ga at 1.84–2.24 Å, 1.0 μB", "binding_eV": {"r²SCAN": 4.14, "HSE06": 3.77}}, "0": {"r²SCAN at the core": "2 N at 1.82–1.83 Å, 0.0 μB", "r²SCAN in the perfect crystal": "3 N + 3 Ga at 1.88–2.33 Å, 0.0 μB", "binding_eV": {"r²SCAN": 4.48, "HSE06": 4.57}}, "−1": {"r²SCAN at the core": "2 N at 1.90–1.91 Å, 1.0 μB", "r²SCAN in the perfect crystal": "not calculated"}, "−2": {"r²SCAN at the core": "3 N + 2 Ga at 2.00–2.41 Å, 0.0 μB, but not stable while the clean core is neutral, so the core itself may hold these carriers", "r²SCAN in the perfect crystal": "not calculated"}}, "charge_levels": {"about": "Transitions between the charges that count, in eV above the perfect crystal's valence edge, so with no shallow, hydrogen-like ones. HSE06 has only the charges that r²SCAN makes stable in or near its gap, at the core or in the crystal. The core's are given only within the window in which the clean core stays neutral, as judged by the clean array's bands and by opening a bond to trap two carriers, with like trials of one.", "r²SCAN": {"crystal's_gap": 2.37, "in_the_perfect_crystal": {"+2/+1": 0.76, "+1/0": 1.49}, "window": [1.14, 1.99], "at_the_core": "none found", "binding_eV_with_the_Fermi_level_at_the_window's_ends": [4.14, 4.5]}, "HSE06": {"crystal's_gap": 3.21, "in_the_perfect_crystal": {"+2/+1": 1.3, "+1/0": 2.35}, "window": [1.6, 2.8], "at_the_core": {"0/−1": 2.48}, "binding_eV_with_the_Fermi_level_at_the_window's_ends": [3.82, 4.89]}}, "by_place": {"about": "r²SCAN's binding at each unlike place that it relaxed, with the charge 0 there and in the perfect crystal.", "columns": ["x from the core's middle (Å)", "y", "the clean site's volume (% over the crystal's)", "nearest atoms", "binding (eV)"], "rows": [[0.1, 0.5, 4.8, "2 N at 1.82–1.83 Å", 4.48], [0.0, 1.2, 3.9, "2 N at 1.82–1.83 Å", 4.2], [-0.2, 0.2, 3.0, "2 N + 2 Ga at 1.86–2.31 Å", 4.07], [0.0, 2.1, 10.7, "1 N at 1.82 Å", 3.09]]}, "structures_in_r²SCAN": {"about": "Of the main states. Atoms are given in Å from the guest, with z along the line, and at the core y normal to {1-100}. The crystal's nearest neighbours are 1.95 Å apart. An interstitial's clean site is the six nearest atoms of the clean cell. A Löwdin charge depends on its basis, and suits only a comparison of the two places.", "clean_core": {"period_ang": 5.18, "in_5.18_ang_of_line": {"rings_of_3_4_5_or_7_atoms": {"4": 1, "5": 2, "7": 2}, "atoms_without_their_four_usual_neighbours": {"Ga bonded to 1 Ga and 3 N": 2, "N bonded to 3 Ga and 1 N": 2}}, "shortest_and_longest_bonds_ang": {"Ga–N": [1.87, 2.1], "Ga–Ga": [2.23, 2.23], "N–N": [1.57, 1.57]}, "least_and_greatest_bond_angle_deg": [81, 135]}, "at_the_core": {"ang_from_the_core's_middle": 0.5, "side": "away from the extra half-plane (stretched)", "clean_site's_Voronoi_volume_percent_over_the_crystal's": 4.8, "electron's_potential_energy_at_the_clean_site_over_the_far_atoms'_eV": -0.21, "nearest_atoms": "2 N at 1.82–1.83 Å", "host_atoms_that_moved_over_0.3_bonds": 0, "Lowdin_charge_e": 0.9, "moment_added_to_the_cell_muB": 0.0, "atoms": ["Ni 0.00 0.00 0.00", "N 1.34 -0.62 -1.07", "N -1.33 -0.64 -1.07", "Ga 1.18 -0.55 2.09", "Ga -1.17 -0.57 2.09", "Ga -2.51 0.67 -0.41", "Ga 2.52 0.70 -0.41", "Ga 1.46 -2.39 -0.40", "Ga -1.45 -2.41 -0.40", "N -2.50 0.68 1.55", "N 2.50 0.71 1.55", "N 1.47 -2.37 1.52", "N -1.46 -2.39 1.52", "Ga 0.01 3.17 -0.38", "Ga 1.13 -0.52 -3.02", "Ga -1.13 -0.54 -3.02", "N -1.90 2.46 -1.01", "N 1.92 2.49 -1.02"]}, "in_the_perfect_crystal": {"nearest_atoms": "3 N + 2 Ga at 1.84–2.24 Å", "host_atoms_that_moved_over_0.3_bonds": 0, "Lowdin_charge_e": 0.88, "moment_added_to_the_cell_muB": 1.0, "guest's_Hirshfeld_moment_muB": 0.73, "charge_correction_eV": 0.05, "atoms": ["Ni 0.00 0.00 0.00", "N 0.00 -1.82 0.29", "N -1.62 1.11 0.32", "N 1.62 1.11 0.32", "Ga -1.78 -0.83 1.09", "Ga 1.78 -0.83 1.09", "Ga 0.00 2.12 1.05", "Ga 0.00 -1.76 -1.73", "Ga -1.62 1.08 -1.68", "Ga 1.62 1.08 -1.68", "N -1.61 -0.79 -2.28", "N 1.61 -0.79 -2.28", "N 0.00 2.00 -2.28", "N -1.62 -0.79 2.98", "N 1.62 -0.79 2.98"]}}, "notes_on_the_results": {"doubts": ["The defect's moment at the core is 2.0 μB in HSE06 and 2.0 μB in the dielectric-dependent r²SCAN hybrid, but its structure was relaxed with 0.0.", "Our DFT code warned of changed_orbitals in r²SCAN."]}, "run_times": ["r²SCAN relaxation of the host alone in the dipole's cell, with a search for lower electronic states, in our DFT code (680 atoms): 716 s on 32 vCPUs (AMD EPYC).", "a search of a defect's sites and shapes, with the learned potential PET-OMat, 2 runs (672 to 680 atoms): 229 to 323 s each on 16 vCPUs (Intel Xeon).", "r²SCAN relaxation of the defect in the dipole's cell, with a search for lower electronic states, in our DFT code, 14 runs (681 atoms): 74 to 231 s each on one H100.", "relaxations with a learned potential, and not DFT, 16 runs (673 to 681 atoms): 8 to 39 s each on one shared H100.", "r²SCAN relaxation of the host after the guest has left, in the dipole's cell, with a search for lower electronic states, in our DFT code, 2 runs (680 atoms): 74 s each on one H100.", "HSE06 single point of the defect in the dipole's cell, with a search for lower electronic states, in our DFT code, 4 runs (681 atoms): 179 to 299 s each on one H100.", "HSE06 single point of the host alone in the dipole's cell, with a search for lower electronic states, in our DFT code (680 atoms): 82 s on one H200.", "r²SCAN relaxation of carriers that the clean core traps, in the dipole's cell, with a search for lower electronic states, in our DFT code, 8 runs (680 atoms): 849 to 7,930 s each on 32 vCPUs (AMD EPYC, Intel Xeon).", "HSE06 single point of carriers that the clean core traps, in the dipole's cell, with a search for lower electronic states, in our DFT code (680 atoms): 81 s on one H200.", "HSE06 single point of carriers that the clean core traps, in the dipole's cell, with a search for lower electronic states, in our DFT code, which lacked memory, which ended unfinished, 2 runs: 1,115 to 1,373 s each on 60 vCPUs (Intel Xeon).", "HSE06 single point of carriers that the clean core traps, in the dipole's cell, with a search for lower electronic states, in our DFT code (680 atoms): 106 s on one H100.", "HSE06 single point of carriers that the clean core traps, in the dipole's cell, with a search for lower electronic states, in our DFT code (680 atoms): 3,462 s on 32 vCPUs (Intel Xeon).", "dielectric-dependent r²SCAN hybrid single point of the defect in the dipole's cell, with a search for lower electronic states, in our DFT code (681 atoms): 383 s on one H100.", "dielectric-dependent r²SCAN hybrid single point of the host alone in the dipole's cell, with a search for lower electronic states, in our DFT code (680 atoms): 101 s on one H200.", "r²SCAN relaxation of the host alone in the perfect supercell, with a search for lower electronic states, in our DFT code (672 atoms): 531 s on 32 vCPUs (AMD EPYC).", "r²SCAN relaxation of the defect in the perfect supercell, with a search for lower electronic states, in our DFT code, 7 runs (673 atoms): 53 to 155 s each on one H100.", "HSE06 single point of the defect in the perfect supercell, with a search for lower electronic states, in our DFT code, 3 runs (673 atoms): 100 to 198 s each on one H100.", "HSE06 single point of the host alone in the perfect supercell, with a search for lower electronic states, in our DFT code (672 atoms): 81 s on one H100.", "dielectric-dependent r²SCAN hybrid single point of the defect in the perfect supercell, with a search for lower electronic states, in our DFT code (673 atoms): 229 s on one H100.", "dielectric-dependent r²SCAN hybrid single point of the host alone in the perfect supercell, with a search for lower electronic states, in our DFT code (672 atoms): 99 s on one H200."]}